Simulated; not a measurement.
{"formula": "Sr2YSbO6", "space_group": "Fm-3m", "property": "Bader charges", "method": {"name": "r²SCAN, with Bader's analysis of the density", "program": "our DFT code", "known_error": "In our tests on over 100 crystals, our DFT code's and VASP's mean charges of an element differed by 0.01 e in the median, and by about 0.3 e at most, in perchlorates, where our DFT code's match a calculation with all the electrons."}, "notes": ["A Bader charge is not an oxidation state: in a salt it's usually smaller, and in an alloy it also counts how the atoms share the space.", "Our own script averages the atoms' charges, and gives any maximum of the density on a bond between two like atoms of a non-metal or metalloid to those atoms.", "The values leave out spin–orbit coupling.", "The remaining notes are on the crystal's structure and ground state.", "A real form can lie above another if it is made at high pressure or temperature. DFT can also misrank two forms, as r²SCAN puts rutile above anatase, and hcp Co above bcc.", "The gap in r²SCAN is typically 20 to 30% too narrow, by our tests."], "caution": "The crystal's structure or ground state is in some doubt; see the notes after the results.", "structure": {"cell": {"a": 8.308}, "sites": [["Sr", "8c", 0.25, 0.25, 0.25], ["Y", "4a", 0, 0, 0], ["Sb", "4b", 0.5, 0.5, 0.5], ["O", "24e", 0.2632, 0, 0]], "relaxed_in": "r²SCAN", "starting_structure": "a calculated one from the Materials Project"}, "values": {"mean_charges_e": {"Sr": 1.65, "Y": 2.21, "Sb": 3.1, "O": -1.43}, "mean_basin_volumes_Å3": {"Sr": 17.7, "Y": 11.4, "Sb": 8.4, "O": 14.7}}, "ground_state": {"method": "r²SCAN", "program": "our DFT code", "energy_above_hull_meV_per_atom": 48, "magnetic_order": "none"}, "notes_on_the_results": {"notes": ["The remaining notes are on the crystal's structure and ground state.", "The crystal lies 48 meV per atom above another structure of this formula, one from the Materials Project in space group P2_1/c."]}, "run_times": {"this_property": ["Our DFT code, r²SCAN single point with Bader charges (10 atoms, 7×7×7 k-mesh): 10 s on 4 vCPUs (AMD EPYC)."]}}